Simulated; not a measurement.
{"formula": "Sr2MnIrO6", "space_group": "I4/m", "property": "Mössbauer parameters", "of": {"nucleus": "193Ir"}, "method": {"name": "r²SCAN", "program": "our DFT code", "known_error": "In our tests its isomer shifts missed 7 measured ones by 0.12 mm/s on average, of a range of 2.5, but none was in an alloy."}, "notes": ["The parameters are for atoms at rest. They are calculated with harder PAW data than usual. Velocities are for the γ ray of 73 keV. They are calculated without the U, on the structure and in the magnetic order that r²SCAN+U gave. The splitting has the sign of eQVzz, for the ground level's tabulated quadrupole moment Q of +751 mb (Stone, IAEA, INDC(NDS)-0833, 2021).", "The hyperfine field rests on the calculated magnetic order, leaves out its orbital and dipolar parts, which can be as large, and isn't given as a value. It has hardly been tested at this nucleus, and may be several times off.", "The isomer shift is against Ir metal, from the density at the nucleus by a straight line that is fitted to the measured shifts of 7 sites. So few sites make the known error itself unsure, and five of them are complex ions, which we calculated in salts of our own choice. We have compared this nucleus's splitting with measurement in only one oxide, where they agreed.", "Spin–orbit coupling is left out, which can move the gradients at and beside Ir. In our tests it moved some heavy elements' by next to nothing, and Bi's in Bi₂Se₃ by over half.", "The gradients are those of the magnetic state, whose order, uneven filling of the orbitals or slight distortion can give a site a gradient or an asymmetry that the structure's symmetry forbids.", "In our repeats, our DFT code's and VASP's largest splittings of this nucleus differed by over a quarter in 8 of 34 crystals.", "The gradient at Ir depends on how its open d shell is filled, which spin–orbit coupling, left out here, can change. In our tests on four salts of Fe with nearly degenerate d orbitals, the splittings were mostly 1.6 to 3 times too large.", "The remaining notes are on the crystal's structure and ground state.", "The magnetic orders were compared without spin–orbit coupling, which is strong on Ir, and can change which is lowest.", "r²SCAN+U can choose the wrong magnetic order, or give one to a crystal that really has none."], "caution": "The crystal's structure or ground state is in some doubt; see the notes after the results.", "structure": {"cell": {"a": 5.408, "c": 8.318}, "sites": [["Sr", "4d", 0, 0.5, 0.25], ["Mn", "2a", 0, 0, 0], ["Ir", "2b", 0, 0, 0.5], ["O", "4e", 0, 0, 0.2664], ["O", "8h", 0.1954, 0.2981, 0]], "relaxed_in": "r²SCAN+U (U = 1.7 eV on Mn)", "starting_structure": "a calculated one from the Alexandria database"}, "values": {"sites": {"Ir": {"isomer_shift_mm_per_s": -0.19, "contact_hyperfine_field_T": null}}}, "ground_state": {"method": "r²SCAN+U", "program": "our DFT code", "energy_above_hull_meV_per_atom": 19, "magnetic_order": "antiferromagnetic", "kind_of_order_is_decided_in_this_method": false}, "notes_on_the_results": {"notes": ["At Ir the calculation gives a contact hyperfine field of size 60.1 T.", "By Löwdin's projections, Ir's d orbitals hold 6.78 electrons, and dxy + dx²−y² − (dxz + dyz)/2 − dz² is +0.24, with z along the axis of Vzz. These counts move charge from anions to cations, so they compare only between sites with like neighbours, and to about 0.03 electron. A positive imbalance makes Vzz more positive, but uneven p orbitals, which aren't counted, often outweigh it.", "The remaining notes are on the crystal's structure and ground state.", "The Mn and Ir ions lie on a symmetry axis and, by a rough count from the net moment, may have their d level partly filled. Uniform strains that split it led to no clearly lower state, but no run started from a Jahn–Teller distortion that alternates from ion to ion. So r²SCAN+U could have missed a gap that needs such a distortion, or an order of the orbitals or charges.", "The electrons with a U may settle in several states, and this is the lowest that a search found in this cell.", "The crystal comes out as a metal with its U, which suits insulators: a U favours moments, and an order of charges or orbitals that would open a gap can be missed."]}, "run_times": {"this_property": ["Our DFT code, r²SCAN single point (20 atoms, 36 k-points, spin-polarised): 28 s on 4 vCPUs (AMD EPYC).", "Our DFT code, r²SCAN single point, 2 runs (20 atoms, 392 k-points, spin-polarised): 36 to 40 s each on 16 vCPUs (AMD EPYC).", "Our DFT code, r²SCAN single point with electric field gradients, 2 runs (20 atoms, spin-polarised, 800 eV cutoff): 71 s (392 k-points) and 3.1 min (810 k-points) on 16 vCPUs (AMD EPYC).", "Together these used 91 vCPU-minutes."]}}